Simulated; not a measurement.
{"formula": "C11H7Co2N3O7", "space_group": "P-1", "property": "Bader charges", "method": {"name": "r²SCAN+rVV10, with Bader's analysis of the density", "program": "our DFT code", "known_error": "In our tests on over 100 crystals, our DFT code's and VASP's mean charges of an element differed by 0.01 e in the median, and by about 0.3 e at most, in perchlorates, where our DFT code's match a calculation with all the electrons."}, "notes": ["Sites are numbered by element in the order of the structure's list, and are given only where an element's atoms differ by 0.05 e or more.", "A Bader charge is not an oxidation state: in a salt it's usually smaller, and in an alloy it also counts how the atoms share the space.", "Our own script averages the atoms' charges, and gives any maximum of the density on a bond between two like atoms of a non-metal or metalloid to those atoms.", "The remaining notes are on the crystal's structure and ground state.", "Without a U, the gap in r²SCAN+rVV10 of a compound with moments on an open d shell can be several times too narrow.", "r²SCAN+rVV10 can choose the wrong magnetic order, or give one to a crystal that really has none."], "caution": "The crystal's structure or ground state is in some doubt; see the notes after the results.", "values": {"mean_charges_e": {"Co": 1.43, "C": 0.65, "O": -1.26, "N": -1.0, "H": 0.25}, "charges_of_unlike_sites_e": {"C1": 1.71, "C2": -0.01, "C3": -0.01, "C4": 1.66, "C5": 0.0, "C6": 1.07, "C7": -0.02, "C8": -0.01, "C9": 0.0, "C10": 1.72, "C11": 1.08, "N1": -1.33, "N2": -0.85, "N3": -0.83, "H1": 0.63, "H2": 0.63, "H3": 0.1, "H4": 0.12, "H5": 0.1, "H6": 0.07, "H7": 0.12}, "mean_basin_volumes_Å3": {"Co": 9.6, "C": 8.6, "O": 14.8, "N": 12.5, "H": 4.6}}, "structure": {"cell": {"a": 7.652, "b": 9.275, "c": 9.639, "alpha": 64.76, "beta": 88.07, "gamma": 73.77}, "sites": [["Co", "1a", 0, 0, 0], ["Co", "1f", 0.5, 0, 0.5], ["Co", "2i", 0.223, 0.2815, 0.1583], ["C", "2i", 0.1593, 0.537, 0.8292], ["C", "2i", 0.1789, 0.7512, 0.5665], ["C", "2i", 0.1971, 0.5845, 0.6647], ["C", "2i", 0.2126, 0.969, 0.3067], ["C", "2i", 0.218, 0.7961, 0.4141], ["C", "2i", 0.2365, 0.0024, 0.7444], ["C", "2i", 0.2504, 0.4639, 0.6088], ["C", "2i", 0.264, 0.676, 0.3587], ["C", "2i", 0.2763, 0.5109, 0.4536], ["C", "2i", 0.3125, 0.3864, 0.3884], ["C", "2i", 0.3911, 0.8131, 0.9499], ["O", "2i", -0.0066, 0.7579, 0.1322], ["O", "2i", 0.0538, 0.644, 0.8649], ["O", "2i", 0.1796, 0.0223, 0.1636], ["O", "2i", 0.2457, 0.0633, 0.3619], ["O", "2i", 0.2393, 0.388, 0.9255], ["O", "2i", 0.2457, 0.4399, 0.2496], ["O", "2i", 0.4004, 0.24, 0.475], ["N", "2i", 0.2274, 0.9301, 0.8974], ["N", "2i", 0.3939, 0.9344, 0.7046], ["N", "2i", 0.4947, 0.8128, 0.8372], ["H", "2i", 0.1118, 0.2617, 0.903], ["H", "2i", 0.0923, 0.6542, 0.1574], ["H", "2i", 0.1369, 0.8439, 0.6103], ["H", "2i", 0.13, 0.1052, 0.6625], ["H", "2i", 0.2665, 0.3339, 0.6845], ["H", "2i", 0.2931, 0.7131, 0.2403], ["H", "2i", 0.438, 0.7291, 0.0686]], "relaxed_in": "r²SCAN+rVV10", "starting_structure": "a measured one from the Crystallography Open Database"}, "ground_state": {"method": "r²SCAN+rVV10", "program": "our DFT code", "energy_above_hull_meV_per_atom": 179, "magnetic_order": "ferrimagnetic", "kind_of_order_is_decided_in_this_method": false}, "notes_on_the_results": {"notes": ["The basins leave out 3% of the cell, where the density is under 0.001 electrons per bohr³.", "The remaining notes are on the crystal's structure and ground state.", "The crystal's relaxation moved far from the starting structure.", "The magnetic order is undecided, since the lowest states are too close to rank with confidence."]}, "run_times": {"this_property": ["Our DFT code, r²SCAN+rVV10 single point with Bader charges (60 atoms, 72 k-points, spin-polarised): 4.8 min on 16 vCPUs (AMD EPYC)."]}}